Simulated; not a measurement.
{"formula": "YScGe2O7", "space_group": "C2", "property": "Seebeck coefficient against doping and temperature", "of": {"carriers": "electrons"}, "method": {"name": "Boltzmann equation at a constant relaxation time, on HSE06's bands with spin–orbit coupling, as our own script fitted them to its levels and r²SCAN's", "program": "The DFT code and BoltzTraP2 26.3.1", "known_error": "In our only tests with gaps over 1 eV in r²SCAN, on three oxides and TiCoSb, whose gaps reach 2.2 eV, it fell short of all 14 measured coefficients, typically by a third."}, "notes": ["BoltzTraP2 interpolated the bands from 190 k-points that symmetry leaves distinct, and misses further points near the edges by about 1 meV.", "Each mass is that of one parabolic band with as many electrons and the same conductivity or Seebeck coefficient.", "The values without an axis are for grains of all orientations side by side. In so low a symmetry the axes are the conductivity's principal ones, which are found anew at each doping and temperature.", "While one sign of carrier conducts, the coefficient depends on how the relaxation time changes with energy, and not on its length. The second set of values has scattering in proportion to the density of states, which in doped crystals missed measurements by more, nearly always falling short, and sometimes had the wrong sign.", "The highest power factor is sought among the dopings of 10¹⁷ to 10²¹ per cm³ that give the coefficient the carriers' own sign, and leave the Fermi level within 0.5 eV of the gap.", "Doping only moves the Fermi level in the static crystal's bands, which is crude at 10²¹ per cm³. Phonon drag and polarons are left out, and whether the crystal can be so doped or so heated isn't calculated.", "The remaining notes are on the crystal's structure and ground state.", "The gap in r²SCAN is typically 20 to 30% too narrow, by our tests."], "caution": "Some of these results are doubtful; see the notes after them.", "values": {"net_doping_per_cm3": [1e+18, 1e+19, 1e+20, 1e+21], "seebeck_coefficient_microvolt_per_K": {"300 K": [-398, -208, -65, null], "600 K": [-488, -292, -119, null], "900 K": [-541, -344, -162, null]}, "seebeck_coefficient_with_scattering_by_density_of_states_microvolt_per_K": {"300 K": [-347, -164, -41, null], "600 K": [-438, -244, -81, null], "900 K": [-489, -293, -114, null]}, "seebeck_coefficient_by_axis_microvolt_per_K": {"best conducting": {"300 K": [-398, -208, -65, null], "600 K": [-488, -292, -119, null], "900 K": [-543, -346, -164, null]}, "second": {"300 K": [-397, -207, -66, null], "600 K": [-488, -293, -120, null], "900 K": [-540, -344, -160, null]}, "third": {"300 K": [-398, -208, -65, null], "600 K": [-487, -292, -119, null], "900 K": [-540, -344, -160, null]}}, "conductivity_over_relaxation_time_1e18_per_ohm_m_s": {"300 K": [0.058, 0.58, 5.5, null], "600 K": [0.056, 0.56, 5.4, null], "900 K": [0.054, 0.54, 5.2, null]}, "conductivity_over_relaxation_time_by_axis_1e18_per_ohm_m_s": {"best conducting": {"300 K": [0.067, 0.66, 6.4, null], "600 K": [0.065, 0.64, 6.2, null], "900 K": [0.062, 0.62, 6.0, null]}, "second": {"300 K": [0.055, 0.54, 5.1, null], "600 K": [0.053, 0.52, 5.0, null], "900 K": [0.05, 0.5, 4.8, null]}, "third": {"300 K": [0.054, 0.54, 5.1, null], "600 K": [0.052, 0.52, 4.9, null], "900 K": [0.05, 0.5, 4.7, null]}}, "fermi_level_above_the_conduction_band_bottom_eV": {"300 K": [-0.05, 0.02, 0.16, null], "600 K": [-0.16, -0.04, 0.14, null], "900 K": [-0.29, -0.11, 0.12, null]}, "conductivity_mass_in_electron_masses": {"300 K": [0.48, 0.49, 0.51, null], "600 K": [0.5, 0.5, 0.52, null], "900 K": [0.52, 0.52, 0.54, null]}, "seebeck_mass_in_electron_masses": {"300 K": [0.47, 0.48, 0.48, null], "600 K": [0.48, 0.48, 0.48, null], "900 K": [0.48, 0.48, 0.49, null]}, "highest_power_factor_over_relaxation_time_1e10_W_per_m_K2_s": {"300 K": 2.9, "600 K": 7.7, "900 K": 14}, "doping_at_that_power_factor_per_cm3": {"300 K": 3e+19, "600 K": 8e+19, "900 K": 1e+20}, "seebeck_coefficient_at_that_power_factor_microvolt_per_K": {"300 K": -130, "600 K": -137, "900 K": -138}, "gap_of_these_bands_eV": 5.95}, "structure": {"cell": {"a": 6.824, "b": 8.824, "c": 4.885, "beta": 101.49}, "sites": [["Y", "2a", 0, 0, 0], ["Sc", "2a", 0, 0.6088, 0], ["Ge", "4c", 0.2279, 0.292, 0.4137], ["O", "2b", 0, 0.2335, 0.5], ["O", "4c", 0.1023, 0.7995, 0.2692], ["O", "4c", 0.214, 0.4584, 0.2174], ["O", "4c", 0.2384, 0.6359, 0.7938]], "relaxed_in": "r²SCAN", "starting_structure": "a calculated one from the Alexandria database"}, "ground_state": {"method": "r²SCAN", "program": "dft", "energy_above_hull_meV_per_atom": 7, "magnetic_order": "none"}, "notes_on_the_results": {"notes": ["The bands are r²SCAN's, corrected by a fit to HSE06's own levels at 58 k-points. Near the edges the fit misses a point that is left out of it by about 3 meV, on average.", "The bands have a gap of 5.95 eV, against a gap of 4.82 eV in r²SCAN with spin–orbit coupling.", "Within 0.3 eV of their bottom, the conduction bands have minima at Γ (one valley).", "A null Seebeck coefficient at one doping is where the Fermi level would lie over 0.5 eV beyond the gap, which wasn't calculated."]}, "run_times": {"this_property": ["r²SCAN+SOC single point with band energies, 4 runs (11 atoms, 75 k-points): from 10 s (bands at 11 k-points) to 23 s (bands at 85 k-points) on 16 vCPUs (AMD EPYC), summing to 67 s.", "Gaussian-process model of a hybrid's correction to the bands, 3 runs: 2 to 3 s each on 4 vCPUs (AMD EPYC), summing to 7 s.", "HSE06+SOC single point with band energies, 2 runs (11 atoms, 24 k-points, light settings): 72 s (bands at 20 k-points) and 98 s (bands at 27 k-points) on 16 vCPUs (AMD EPYC).", "BoltzTraP2, band interpolation and Boltzmann transport (11 atoms, 20 bands, 190 irreducible k-points): 9 s on 4 vCPUs (AMD EPYC).", "BoltzTraP2, band interpolation and search for valleys (11 atoms, 20 bands, 190 irreducible k-points): 4 s on 4 vCPUs (AMD EPYC).", "Together these used 65 vCPU-minutes."]}}